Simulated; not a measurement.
{"series": "The ions of M(NtBu)H, in the gas", "what_changes": "the central atom, M", "about": "These values are gathered from the members' own records, and the series may have further members that aren't given here. A pair of members is compared in the methods that have both. The methods disagree on it if two put it in opposite orders, each by more than any stated margin, and it's otherwise too close to tell if one is within that margin. Signs are counted likewise. A percentage is null where the mean size is within the margin. Agreement between methods doesn't show that they're right.", "quantities": [{"quantity": "the vertical ionisation energy, in eV", "methods_and_checks": ["Single points in PySCF, in a triple-zeta basis with diffuse functions (quadruple zeta for CCSD(T)), on ωB97X-D3(BJ) structures, with a shared spin–orbit shift and, unless the value is vertical, zero-point energy. A member may never have been made. The check that follows covers only the members that are marked as within it. On 24 measured vertical ionisation energies of transition metals' compounds (d⁰ and d¹⁰ halides and oxides, metallocenes and two carbonyls), ωB97M-V is off by a mean of 0.22 eV (2.3%), which passes the limit of 5% that was set beforehand, as do its trends."], "members": [{"member": "Nb(NtBu)H", "ωB97M-V": 6.6, "PBE0-D3(BJ)": 6.66, "r²SCAN-D4": 6.69, "B2GP-PLYP-D3(BJ)": 6.6, "CCSD(T)": 6.59}, {"member": "Ta(NtBu)H", "note": "The methods disagree on the spin of Ta(NtBu)H: the triplet is lower in PBE0-D3(BJ), by up to 0.04 eV. The relaxed Ta(NtBu)H is taken as the singlet in every method. In ωB97M-V, Ta(NtBu)H is a mixture of spins (⟨S²⟩ is 0.61, against 0.00 for a pure singlet), and no energy is corrected for that. Its own record has more doubts.", "ωB97M-V": 6.67, "PBE0-D3(BJ)": 6.58, "r²SCAN-D4": 6.62, "B2GP-PLYP-D3(BJ)": 6.48, "CCSD(T)": 6.6}, {"member": "Mo(NtBu)H", "note": "In the reference determinant of CCSD(T), Mo(NtBu)H⁺ at the neutral's structure is a mixture of spins (⟨S²⟩ is 2.19, against 2.00 for a pure triplet), which makes CCSD(T) and B2GP-PLYP-D3(BJ) less sure.", "ωB97M-V": 7.42, "PBE0-D3(BJ)": 7.47, "r²SCAN-D4": 7.52, "B2GP-PLYP-D3(BJ)": 7.56, "CCSD(T)": 7.49}], "agreement": {"margin": 0.05, "all methods": {"on_each_member's_sign": {"agree": 3, "disagree": 0}, "on_each_pair's_order": {"agree": 2, "disagree": 1}}, "PBE0-D3(BJ) against ωB97M-V": {"on_each_member's_sign": {"agree": 3, "disagree": 0}, "on_each_pair's_order": {"agree": 2, "disagree": 1}, "mean_difference": 0.00667, "mean_absolute_difference_as_percent_of_the_mean_size": 1.0, "mean_absolute_difference_in_changes_between_members_as_percent_of_their_mean_size": 18.3}, "r²SCAN-D4 against ωB97M-V": {"on_each_member's_sign": {"agree": 3, "disagree": 0}, "on_each_pair's_order": {"agree": 2, "disagree": 1}, "mean_difference": 0.0467, "mean_absolute_difference_as_percent_of_the_mean_size": 1.2, "mean_absolute_difference_in_changes_between_members_as_percent_of_their_mean_size": 18.3}, "B2GP-PLYP-D3(BJ) against ωB97M-V": {"on_each_member's_sign": {"agree": 3, "disagree": 0}, "on_each_pair's_order": {"agree": 2, "disagree": 1}, "mean_difference": -0.0167, "mean_absolute_difference_as_percent_of_the_mean_size": 1.6, "mean_absolute_difference_in_changes_between_members_as_percent_of_their_mean_size": 40.2}, "CCSD(T) against ωB97M-V": {"on_each_member's_sign": {"agree": 3, "disagree": 0}, "on_each_pair's_order": {"agree": 2, "disagree": 0, "too_close_to_tell": 1}, "mean_difference": -0.00333, "mean_absolute_difference_as_percent_of_the_mean_size": 0.7, "mean_absolute_difference_in_changes_between_members_as_percent_of_their_mean_size": 17.1}}}, {"quantity": "the adiabatic ionisation energy, in eV", "methods_and_checks": ["Single points in PySCF, in a triple-zeta basis with diffuse functions (quadruple zeta for CCSD(T)), on ωB97X-D3(BJ) structures, with a shared spin–orbit shift and, unless the value is vertical, zero-point energy. A member may never have been made. Each ion has the lowest form that any start reached. Other isomers weren't searched for, and may lie lower. The check that follows covers only the members that are marked as within it. On 23 measured adiabatic ionisation energies of transition metals' compounds (small oxides, carbonyls, Cp compounds and three monofluorides), ωB97M-V is off by a mean of 0.22 eV (2.9%), which passes the limit of 5% that was set beforehand, as do its trends."], "members": [{"member": "Nb(NtBu)H", "ωB97M-V": 6.51, "PBE0-D3(BJ)": 6.57, "r²SCAN-D4": 6.62, "B2GP-PLYP-D3(BJ)": 6.46, "CCSD(T)": 6.54}, {"member": "Ta(NtBu)H", "note": "The methods disagree on the spin of Ta(NtBu)H: the triplet is lower in PBE0-D3(BJ), by up to 0.04 eV. The relaxed Ta(NtBu)H is taken as the singlet in every method. In ωB97M-V, Ta(NtBu)H is a mixture of spins (⟨S²⟩ is 0.61, against 0.00 for a pure singlet), and no energy is corrected for that. Its own record has more doubts.", "ωB97M-V": 6.57, "PBE0-D3(BJ)": 6.48, "r²SCAN-D4": 6.53, "B2GP-PLYP-D3(BJ)": 6.38, "CCSD(T)": 6.54}, {"member": "Mo(NtBu)H", "note": "In the reference determinant of B2GP-PLYP-D3(BJ), Mo(NtBu)H⁺ is a mixture of spins (⟨S²⟩ is 2.32, against 2.00 for a pure triplet), which makes B2GP-PLYP-D3(BJ) less sure.", "ωB97M-V": 6.51, "PBE0-D3(BJ)": 6.47, "r²SCAN-D4": 6.46, "B2GP-PLYP-D3(BJ)": 6.44, "CCSD(T)": 6.46}], "agreement": {"margin": 0.05, "all methods": {"on_each_member's_sign": {"agree": 3, "disagree": 0}, "on_each_pair's_order": {"agree": 0, "disagree": 2, "too_close_to_tell": 1}}, "PBE0-D3(BJ) against ωB97M-V": {"on_each_member's_sign": {"agree": 3, "disagree": 0}, "on_each_pair's_order": {"agree": 0, "disagree": 1, "too_close_to_tell": 2}, "mean_difference": -0.0233, "mean_absolute_difference_as_percent_of_the_mean_size": 1.0, "mean_absolute_difference_in_changes_between_members_as_percent_of_their_mean_size": null}, "r²SCAN-D4 against ωB97M-V": {"on_each_member's_sign": {"agree": 3, "disagree": 0}, "on_each_pair's_order": {"agree": 1, "disagree": 1, "too_close_to_tell": 1}, "mean_difference": 0.00667, "mean_absolute_difference_as_percent_of_the_mean_size": 1.0, "mean_absolute_difference_in_changes_between_members_as_percent_of_their_mean_size": null}, "B2GP-PLYP-D3(BJ) against ωB97M-V": {"on_each_member's_sign": {"agree": 3, "disagree": 0}, "on_each_pair's_order": {"agree": 0, "disagree": 2, "too_close_to_tell": 1}, "mean_difference": -0.103, "mean_absolute_difference_as_percent_of_the_mean_size": 1.6, "mean_absolute_difference_in_changes_between_members_as_percent_of_their_mean_size": null}, "CCSD(T) against ωB97M-V": {"on_each_member's_sign": {"agree": 3, "disagree": 0}, "on_each_pair's_order": {"agree": 1, "disagree": 0, "too_close_to_tell": 2}, "mean_difference": -0.0167, "mean_absolute_difference_as_percent_of_the_mean_size": 0.6, "mean_absolute_difference_in_changes_between_members_as_percent_of_their_mean_size": null}}}, {"quantity": "the adiabatic electron affinity, in eV", "methods_and_checks": ["Single points in PySCF, in a triple-zeta basis with diffuse functions (quadruple zeta for CCSD(T)), on ωB97X-D3(BJ) structures, with a shared spin–orbit shift and, unless the value is vertical, zero-point energy. A member may never have been made. Each ion has the lowest form that any start reached. Other isomers weren't searched for, and may lie lower. The check that follows covers only the members that are marked as within it. On 36 measured adiabatic electron affinities of transition metals' compounds (mostly oxides and carbonyls, with only two halides), ωB97M-V is off by a mean of 0.20 eV (9.8%), which passes the limit of 12% that was set beforehand, as do its trends."], "members": [{"member": "Nb(NtBu)H", "note": "The doublet of Nb(NtBu)H⁻ lies too close to its quartet to be sure of its spin.", "ωB97M-V": 0.81, "PBE0-D3(BJ)": 0.78, "r²SCAN-D4": 0.78, "B2GP-PLYP-D3(BJ)": 0.64, "CCSD(T)": 0.81}, {"member": "Ta(NtBu)H", "note": "The methods disagree on the spin of Ta(NtBu)H: the triplet is lower in PBE0-D3(BJ), by up to 0.04 eV. The relaxed Ta(NtBu)H is taken as the singlet in every method. In ωB97M-V, Ta(NtBu)H is a mixture of spins (⟨S²⟩ is 0.61, against 0.00 for a pure singlet), and no energy is corrected for that. Its own record has more doubts."}, {"member": "Mo(NtBu)H", "note": "The methods disagree on the spin of Mo(NtBu)H⁻: the quintet is lower in PBE0-D3(BJ) and r²SCAN-D4, by up to 0.15 eV. The relaxed Mo(NtBu)H⁻ is taken as the triplet in every method. In the reference determinant of B2GP-PLYP-D3(BJ), Mo(NtBu)H⁻ is a mixture of spins (⟨S²⟩ is 2.41, against 2.00 for a pure triplet), which makes B2GP-PLYP-D3(BJ) less sure.", "ωB97M-V": 0.91, "PBE0-D3(BJ)": 0.64, "r²SCAN-D4": 0.6, "B2GP-PLYP-D3(BJ)": 0.81, "CCSD(T)": 0.93}]}, {"quantity": "the peak of the total cross section for ionisation by electrons, in Å²", "methods_and_checks": ["The binary-encounter-Bethe (BEB) model, on PySCF's Hartree–Fock orbitals with its threshold moved to DFT's ionisation energy, or on G₀W₀'s levels from ωB97X-D3(BJ). Both have core potentials beyond Ne. On 1 measured peak cross section of a transition metal's compound, BEB on Hartree–Fock's levels is off by 0.30 Å² (2.0%), but that is too few to judge."], "members": [{"member": "Nb(NtBu)H", "BEB on Hartree–Fock's levels": 18.8, "BEB on G₀W₀'s levels": 21.6}, {"member": "Ta(NtBu)H", "note": "The methods disagree on the spin of Ta(NtBu)H: the triplet is lower in PBE0-D3(BJ), by up to 0.04 eV. The relaxed Ta(NtBu)H is taken as the singlet in every method. In ωB97M-V, Ta(NtBu)H is a mixture of spins (⟨S²⟩ is 0.61, against 0.00 for a pure singlet), and no energy is corrected for that. Its own record has more doubts.", "BEB on Hartree–Fock's levels": 19.1, "BEB on G₀W₀'s levels": 21.1}, {"member": "Mo(NtBu)H", "BEB on Hartree–Fock's levels": 17.8, "BEB on G₀W₀'s levels": 20.6}], "agreement": {"BEB on G₀W₀'s levels against BEB on Hartree–Fock's levels": {"on_each_member's_sign": {"agree": 3, "disagree": 0}, "on_each_pair's_order": {"agree": 2, "disagree": 1}, "mean_difference": 2.53, "mean_absolute_difference_as_percent_of_the_mean_size": 13.6, "mean_absolute_difference_in_changes_between_members_as_percent_of_their_mean_size": 61.5}}}, {"quantity": "the mean static electronic polarisability, in Å³", "methods_and_checks": ["ωB97M-V without its VV10 term, in PySCF, with all electrons in x2c-TZVPPall and diffuse functions. The polarisability is the electronic part alone, from the dipole in small static fields. The check that follows covers only the members that are marked as within it. On 16 measured polarisabilities (of hydrides, halides, three metallocenes and OsO4), ωB97M-V is off by a mean of 0.31 Å³ (3.6%), which passes the limit of 6% that was set beforehand, as do its trends."], "members": [{"member": "Nb(NtBu)H", "ωB97M-V": 19.9}, {"member": "Ta(NtBu)H", "note": "The methods disagree on the spin of Ta(NtBu)H: the triplet is lower in PBE0-D3(BJ), by up to 0.04 eV. The relaxed Ta(NtBu)H is taken as the singlet in every method. In ωB97M-V, Ta(NtBu)H is a mixture of spins (⟨S²⟩ is 0.61, against 0.00 for a pure singlet), and no energy is corrected for that. Its own record has more doubts.", "ωB97M-V": 19.6}, {"member": "Mo(NtBu)H", "ωB97M-V": 17.2}]}]}